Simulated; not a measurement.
{"formula": "NdRhSn", "space_group": "P-62m", "property": "relaxed structure and formation energy", "method": {"name": "r²SCAN", "program": "our DFT code", "known_error": "On compounds of trivalent lanthanides with 4f in the core in our tests, it missed measured volumes by 1.5% and five formation enthalpies by 0.1 eV per atom on average. Its competing phases and elements may have used one too. Put on one zero, their energies agreed within 0.13 meV per atom in nine of ten, but about one magnetic run in fifty ended in another state."}, "notes": ["A learned potential took the relaxation's first steps, and DFT finished it. No distortion of lower symmetry was looked for, except any that an order of spins or orbitals brings, so the crystal may be unstable against one.", "The values with spin–orbit coupling rest on a further run, with no atom moved. All the others leave it out. The coupling's change in the states at the Fermi level is from a coarse mesh of k-points, which in our tests left it up to 0.06 per eV per atom off.", "The hull is built from a list of measured and predicted phases of these elements, in the same method. Most of those were relaxed by a learned potential and then loosely by DFT, which in a few left the potential's cell as it was.", "The states at the Fermi level are averaged over about 0.1 eV.", "A label such as Rh1 counts that element's sites, in the structure's order.", "The formation energy is relative to double hcp Nd, fcc Rh and grey Sn.", "Nd is calculated as trivalent, with its 4f electrons held in the core, so their moment and levels are left out. Its PAW file is pslibrary's, regenerated with an added f projector that was set by agreement with VASP.", "Holding 4f in the core leaves false steps in formation energy from one lanthanide to the next. The energy above the hull mostly cancels these steps. r²SCAN puts grey tin, the reference for Sn, about 0.1 eV per atom too far below white tin, the metal (against the real difference in Mehl et al., arXiv:2010.07168). So a metal's formation energy can be about 0.1 eV too high for each Sn atom, as our fit to measured intermetallics also finds, with a wide scatter. That changes its energy above the hull only where elemental Sn is a competing phase. A frozen 4f shell overstates the lanthanides' contraction. In our r²SCAN tests against measured cells, insulators' volumes were typically 2% too large with Pr or Nd and 1 to 2% too small with Dy to Tm, against 0.5% too large with Y, La or Lu.", "Its values with spin–orbit coupling are our DFT code's without it, plus the changes that VASP finds in r²SCAN, since our DFT code can't add it with our PAW files that hold 4f electrons in the core."], "caution": "Some of these results are doubtful; see the notes after them.", "structure": {"cell": {"a": 7.447, "c": 4.165}, "sites": [["Nd", "3f", 0.4136, 0, 0], ["Rh", "1a", 0, 0, 0], ["Rh", "2d", "1/3", "2/3", 0.5], ["Sn", "3g", 0.7513, 0, 0.5]], "relaxed_in": "r²SCAN", "before_relaxation": {"source": "a calculated one from the Materials Project", "space_group": "P-62m", "cell": {"a": 7.444, "c": 4.174}, "sites": [["Nd", "3f", 0.4134, 0, 0], ["Rh", "1a", 0, 0, 0], ["Rh", "2d", "1/3", "2/3", 0.5], ["Sn", "3g", 0.751, 0, 0.5]]}}, "values": {"formation_energy_eV_per_atom": -0.91, "energy_above_hull_meV_per_atom": 0, "band_gap_eV": 0.0, "states_at_fermi_level_per_eV_per_atom": 0.79, "unenhanced_sommerfeld_coefficient_mJ_per_K2_per_mol_of_atoms": 1.86, "density_g_per_cm3": 9.11, "volume_Å3_per_atom": 22.22, "magnetic_order_without_4f_moments": "none", "formation_energy_with_spin_orbit_eV_per_atom": -0.908, "band_gap_with_spin_orbit_eV": 0.0, "states_at_fermi_level_with_spin_orbit_per_eV_per_atom": 0.78, "dimensions_of_bonding": 3, "is_polar": false, "nearest_neighbours_Å": {"Rh–Sn": 2.79, "Nd–Rh": 3.06}, "neighbours": {"Nd": "5 Rh (4 at 3.06 and 1 at 3.08 Å), 6 Sn (2 at 3.26 and 4 at 3.40 Å) and 4 Nd at 3.89 Å", "Rh1": "6 Sn at 2.79 Å and 3 Nd at 3.08 Å", "Rh2": "3 Sn at 2.85 Å and 6 Nd at 3.06 Å", "Sn": "4 Rh (2 at 2.79 and 2 at 2.85 Å), 2 Sn at 3.21 Å and 6 Nd (2 at 3.26 and 4 at 3.40 Å)"}, "lowest_mixture_of_other_formulas": [{"formula": "Nd4Rh4Sn3", "space_group": "C2/c", "share_of_atoms": 0.733, "formation_energy_eV_per_atom": -0.866, "structure_is_by_analogy": true}, {"formula": "NdRhSn2", "space_group": "Cmcm", "share_of_atoms": 0.267, "formation_energy_eV_per_atom": -0.809, "structure_is_by_analogy": true}], "energy_above_that_mixture_meV_per_atom": -59}, "measured": ["The measured magnetic order is ferromagnetic, by neutron diffraction, on a single crystal, at low temperature (Mihalik et al., Physical Review B, 2011). The calculation holds the 4f electrons of Nd in the core, and so leaves out their moments.", "The measured Néel temperature is 9.8 K, before ferromagnetic order sets in at 7.6 K, from anomalies in bulk properties, on a single crystal (Mihalik et al., Physical Review B, 2011). The calculation holds the 4f electrons of Nd in the core, and so leaves out their moments.", "The measured direction of the moments is along c, on a single crystal (Mihalik et al., Physical Review B, 2011). The calculation holds the 4f electrons of Nd in the core, and so leaves out their moments.", "A real order can be non-collinear, or repeat over a longer distance than any of the few arrangements that are calculated."], "notes_on_the_results": {"notes": ["Learned potentials relaxed some other structures of this formula and put them higher, and DFT didn't calculate them, so one may still be lower. The nearest is in space group Pnma, and is estimated to lie about 10 meV per atom higher.", "The relaxed crystal is itself among the listed phases, one from the Materials Project, and the Materials Project or the COD lists a sample in its space group.", "No lower state came from starting with parallel or opposed spins."]}, "run_times": {"relaxation_and_ground_state": ["The learned potential PET-OMat, first guess at the structure, which DFT may not use (9 atoms): 7 s on 4 vCPUs (AMD EPYC).", "Our DFT code, r²SCAN single point, 10 runs (9 atoms): from 12 s (225 k-points, light settings) to 25 s (588 k-points) on 4 vCPUs (AMD EPYC), summing to 3.2 min.", "Our DFT code, r²SCAN single point, 3 runs (18 atoms, spin-polarised, light settings): from 16 s (5×5×5 k-mesh) to 33 s (162 k-points) on 16 vCPUs (AMD EPYC), summing to 66 s.", "Our DFT code, r²SCAN relaxation (9 atoms, 225 k-points, 7 steps): 34 s on 4 vCPUs (AMD EPYC).", "Our DFT code, r²SCAN single point with band energies (9 atoms, 270 k-points, bands at 120 k-points): 14 s on 16 vCPUs (AMD EPYC)."]}}